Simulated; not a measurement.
{"series": "the dangling bonds of one stack, in a stack of SiO₂ on the polar faces of 4H-SiC", "what_changes": "its site", "about": "These values are gathered from the members' own records, and the series may have further members that aren't given here. A pair of members is compared in the methods that have both. The methods disagree on it if two put it in opposite orders, each by more than any stated margin, and it's otherwise too close to tell if one is within that margin. Signs are counted likewise. A percentage is null where the mean size is within the margin. Agreement between methods doesn't show that they're right.", "quantities": [{"quantity": "the level +1/0, in eV over the valence edge of 4H-SiC", "methods_and_checks": ["Plane-wave PAW DFT, with waves that fade out about a cutoff of 510 eV and end at 561, the one k-point (¼, ¼, ¼) and 0.01 eV of Gaussian smearing. The meta-GGA r²SCAN and the screened hybrid HSE06 each relaxed all the atoms, at a fixed lattice. Each cell is a periodic stack of 200 to 350 atoms or so, and a charge's images are corrected for in a model of layered dielectrics. Each charge has the lowest form that a search found near that site with the charge kept at the defect. Where a level lies outside the stack's gap, one of its charges is only metastable, and may lie several eV over a form that gives its carrier to the bands. A layer's band edges are calculated apart, in the same functional on a k-mesh, and lined up by the potential at its inner atoms. They are the bulk material's, and lack a thin layer's confinement, though a monolayer's are those of the lone sheet. A crystal's have r²SCAN's shift from spin–orbit coupling, which nothing else has, and a glass's lie in the tails of its bands. Against 10 measured levels of dangling bonds at Si and SiC under SiO₂, HSE06 was 0.58 eV off on average (28% of the gap). That failed our check, as it did no better between like cases than predicting no change. On Si its +1/0 levels were on average 0.31 eV too low (28%), and its 0/−1 levels 0.13 eV too high (12%). On SiC those of a C adatom over a second-layer C, which may not be the measured centre, were 2.01 eV too high (62%). On the hollow site, which was tried afterwards, its +1/0 level was 0.43 eV too low (13%), and its 0/−1 level 0.92 eV too high (28%). Against 46 measured levels of main-group defects in bulk crystals, placed in the middle of such stacks' channels, HSE06 gave a value for 43, and was 0.13 eV off on average (7% of the gap). That missed our marks, but beat predicting no change between like cases. Against 24 measured levels of transition metals placed likewise, HSE06 was 0.18 eV off on average (13% of the gap). That passed our check. Against 9 measured levels in insulators, which are less surely assigned, HSE06 gave a value for 7, and was 0.54 eV off on average (8% of the insulator's calculated gap), mostly too low. That missed our marks, but beat predicting no change between like cases. Against 36 measured valence offsets at insulators, HSE06 was 0.73 eV off on average (36% of their size), mostly too low. That missed our marks, but beat predicting no change between like cases. HSE06's isotropic hyperfine couplings were a median of 22% from 9 measured ones. That missed our marks, but beat predicting no change between like cases."], "members": [{"member": "a dangling bond on C, backed by three Si (a C adatom over a second-layer C), 0.4 Å into the amorphous SiO₂ from interface 1, the Si face, (0001), of 4H-SiC under SiO₂ (at H182)", "HSE06": 2.48, "HISS": 2.84, "TASK": 2.08, "r²SCAN": 2.0}, {"member": "a dangling bond on C, backed by three Si, 0.9 Å into the 4H-SiC from interface 2, the C face, (000-1), of 4H-SiC under SiO₂ (at H184)", "HSE06": -0.13, "HISS": -0.08, "TASK": -0.32}, {"member": "a dangling bond on C, backed by three Si, 1.0 Å into the 4H-SiC from interface 2, the C face, (000-1), of 4H-SiC under SiO₂ (at H185)", "HSE06": -0.19, "HISS": -0.16, "TASK": -0.34}, {"member": "a dangling bond on Si, backed by three C, 0.8 Å into the 4H-SiC from interface 1, the Si face, (0001), of 4H-SiC under SiO₂ (at H183)", "HSE06": 1.72, "HISS": 1.99, "TASK": 1.47, "r²SCAN": 1.26}, {"member": "a dangling bond on Si, backed by three O, 4.6 Å into the amorphous SiO₂ from interface 1, the Si face, (0001), of 4H-SiC under SiO₂ (at H189)", "HSE06": 2.06, "HISS": 2.41, "TASK": 1.52, "r²SCAN": 1.5}], "agreement": {"margin": 0.05, "HISS against HSE06": {"on_each_member's_sign": {"agree": 5, "disagree": 0}, "on_each_pair's_order": {"agree": 10, "disagree": 0}, "mean_difference": 0.212, "mean_absolute_difference_as_percent_of_the_mean_size": 16.1, "mean_absolute_difference_in_changes_between_members_as_percent_of_their_mean_size": 12.7}, "TASK against HSE06": {"on_each_member's_sign": {"agree": 5, "disagree": 0}, "on_each_pair's_order": {"agree": 8, "disagree": 0, "too_close_to_tell": 2}, "mean_difference": -0.306, "mean_absolute_difference_as_percent_of_the_mean_size": 23.3, "mean_absolute_difference_in_changes_between_members_as_percent_of_their_mean_size": 13.1}, "r²SCAN against HSE06": {"on_each_member's_sign": {"agree": 3, "disagree": 0}, "on_each_pair's_order": {"agree": 3, "disagree": 0}, "mean_difference": -0.5, "mean_absolute_difference_as_percent_of_the_mean_size": 24.0, "mean_absolute_difference_in_changes_between_members_as_percent_of_their_mean_size": 13.2}}}, {"quantity": "the level 0/−1, in eV over the valence edge of 4H-SiC", "methods_and_checks": ["Plane-wave PAW DFT, with waves that fade out about a cutoff of 510 eV and end at 561, the one k-point (¼, ¼, ¼) and 0.01 eV of Gaussian smearing. The meta-GGA r²SCAN and the screened hybrid HSE06 each relaxed all the atoms, at a fixed lattice. Each cell is a periodic stack of 200 to 350 atoms or so, and a charge's images are corrected for in a model of layered dielectrics. Each charge has the lowest form that a search found near that site with the charge kept at the defect. Where a level lies outside the stack's gap, one of its charges is only metastable, and may lie several eV over a form that gives its carrier to the bands. A layer's band edges are calculated apart, in the same functional on a k-mesh, and lined up by the potential at its inner atoms. They are the bulk material's, and lack a thin layer's confinement, though a monolayer's are those of the lone sheet. A crystal's have r²SCAN's shift from spin–orbit coupling, which nothing else has, and a glass's lie in the tails of its bands. Against 10 measured levels of dangling bonds at Si and SiC under SiO₂, HSE06 was 0.58 eV off on average (28% of the gap). That failed our check, as it did no better between like cases than predicting no change. On Si its +1/0 levels were on average 0.31 eV too low (28%), and its 0/−1 levels 0.13 eV too high (12%). On SiC those of a C adatom over a second-layer C, which may not be the measured centre, were 2.01 eV too high (62%). On the hollow site, which was tried afterwards, its +1/0 level was 0.43 eV too low (13%), and its 0/−1 level 0.92 eV too high (28%). Against 46 measured levels of main-group defects in bulk crystals, placed in the middle of such stacks' channels, HSE06 gave a value for 43, and was 0.13 eV off on average (7% of the gap). That missed our marks, but beat predicting no change between like cases. Against 24 measured levels of transition metals placed likewise, HSE06 was 0.18 eV off on average (13% of the gap). That passed our check. Against 9 measured levels in insulators, which are less surely assigned, HSE06 gave a value for 7, and was 0.54 eV off on average (8% of the insulator's calculated gap), mostly too low. That missed our marks, but beat predicting no change between like cases. Against 36 measured valence offsets at insulators, HSE06 was 0.73 eV off on average (36% of their size), mostly too low. That missed our marks, but beat predicting no change between like cases. HSE06's isotropic hyperfine couplings were a median of 22% from 9 measured ones. That missed our marks, but beat predicting no change between like cases."], "members": [{"member": "a dangling bond on C, backed by three Si (a C adatom over a second-layer C), 0.4 Å into the amorphous SiO₂ from interface 1, the Si face, (0001), of 4H-SiC under SiO₂ (at H182)", "HSE06": 3.26, "HISS": 3.79, "TASK": 2.9, "r²SCAN": 2.85}, {"member": "a dangling bond on C, backed by three Si, 0.9 Å into the 4H-SiC from interface 2, the C face, (000-1), of 4H-SiC under SiO₂ (at H184)", "HSE06": 1.87, "HISS": 2.3, "TASK": 1.47, "r²SCAN": 1.47}, {"member": "a dangling bond on C, backed by three Si, 1.0 Å into the 4H-SiC from interface 2, the C face, (000-1), of 4H-SiC under SiO₂ (at H185)", "HSE06": 1.77, "HISS": 2.2, "TASK": 1.34, "r²SCAN": 1.37}, {"member": "a dangling bond on O, backed by one Si, 3.3 Å into the amorphous SiO₂ from interface 1, the Si face, (0001), of 4H-SiC under SiO₂ (at H191)", "HSE06": 1.09, "HISS": 1.53, "TASK": 0.44, "r²SCAN": 0.59}, {"member": "a dangling bond on Si, backed by three C, 0.8 Å into the 4H-SiC from interface 1, the Si face, (0001), of 4H-SiC under SiO₂ (at H183)", "HSE06": 3.05, "HISS": 3.54, "TASK": 2.97, "r²SCAN": 2.67}, {"member": "a dangling bond on Si, backed by three O, 4.6 Å into the amorphous SiO₂ from interface 1, the Si face, (0001), of 4H-SiC under SiO₂ (at H189)", "HSE06": 3.11, "HISS": 3.63, "TASK": 3.08, "r²SCAN": 2.72}], "agreement": {"margin": 0.05, "HISS against HSE06": {"on_each_member's_sign": {"agree": 6, "disagree": 0}, "on_each_pair's_order": {"agree": 15, "disagree": 0}, "mean_difference": 0.473, "mean_absolute_difference_as_percent_of_the_mean_size": 20.1, "mean_absolute_difference_in_changes_between_members_as_percent_of_their_mean_size": 5.1}, "TASK against HSE06": {"on_each_member's_sign": {"agree": 6, "disagree": 0}, "on_each_pair's_order": {"agree": 13, "disagree": 2}, "mean_difference": -0.325, "mean_absolute_difference_as_percent_of_the_mean_size": 13.8, "mean_absolute_difference_in_changes_between_members_as_percent_of_their_mean_size": 26.1}, "r²SCAN against HSE06": {"on_each_member's_sign": {"agree": 6, "disagree": 0}, "on_each_pair's_order": {"agree": 14, "disagree": 0, "too_close_to_tell": 1}, "mean_difference": -0.413, "mean_absolute_difference_as_percent_of_the_mean_size": 17.5, "mean_absolute_difference_in_changes_between_members_as_percent_of_their_mean_size": 4.1}}}, {"quantity": "the formation energy of charge +1, in eV, from the site with its H, with atoms exchanged with their elements and the Fermi level at the valence edge of 4H-SiC", "methods_and_checks": ["Plane-wave PAW DFT, with waves that fade out about a cutoff of 510 eV and end at 561, the one k-point (¼, ¼, ¼) and 0.01 eV of Gaussian smearing. The meta-GGA r²SCAN and the screened hybrid HSE06 each relaxed all the atoms, at a fixed lattice. Each cell is a periodic stack of 200 to 350 atoms or so, and a charge's images are corrected for in a model of layered dielectrics. Each charge has the lowest form that a search found near that site with the charge kept at the defect. Where a level lies outside the stack's gap, one of its charges is only metastable, and may lie several eV over a form that gives its carrier to the bands. A layer's band edges are calculated apart, in the same functional on a k-mesh, and lined up by the potential at its inner atoms. They are the bulk material's, and lack a thin layer's confinement, though a monolayer's are those of the lone sheet. A crystal's have r²SCAN's shift from spin–orbit coupling, which nothing else has, and a glass's lie in the tails of its bands. Against 10 measured levels of dangling bonds at Si and SiC under SiO₂, HSE06 was 0.58 eV off on average (28% of the gap). That failed our check, as it did no better between like cases than predicting no change. On Si its +1/0 levels were on average 0.31 eV too low (28%), and its 0/−1 levels 0.13 eV too high (12%). On SiC those of a C adatom over a second-layer C, which may not be the measured centre, were 2.01 eV too high (62%). On the hollow site, which was tried afterwards, its +1/0 level was 0.43 eV too low (13%), and its 0/−1 level 0.92 eV too high (28%). Against 46 measured levels of main-group defects in bulk crystals, placed in the middle of such stacks' channels, HSE06 gave a value for 43, and was 0.13 eV off on average (7% of the gap). That missed our marks, but beat predicting no change between like cases. Against 24 measured levels of transition metals placed likewise, HSE06 was 0.18 eV off on average (13% of the gap). That passed our check. Against 9 measured levels in insulators, which are less surely assigned, HSE06 gave a value for 7, and was 0.54 eV off on average (8% of the insulator's calculated gap), mostly too low. That missed our marks, but beat predicting no change between like cases. Against 36 measured valence offsets at insulators, HSE06 was 0.73 eV off on average (36% of their size), mostly too low. That missed our marks, but beat predicting no change between like cases. HSE06's isotropic hyperfine couplings were a median of 22% from 9 measured ones. That missed our marks, but beat predicting no change between like cases."], "members": [{"member": "a dangling bond on C, backed by three Si (a C adatom over a second-layer C), 0.4 Å into the amorphous SiO₂ from interface 1, the Si face, (0001), of 4H-SiC under SiO₂ (at H182)", "HSE06": -0.09, "HISS": -0.41, "r²SCAN": 0.24}, {"member": "a dangling bond on C, backed by three Si, 0.9 Å into the 4H-SiC from interface 2, the C face, (000-1), of 4H-SiC under SiO₂ (at H184)", "HSE06": 2.3, "HISS": 2.27}, {"member": "a dangling bond on C, backed by three Si, 1.0 Å into the 4H-SiC from interface 2, the C face, (000-1), of 4H-SiC under SiO₂ (at H185)", "HSE06": 2.38, "HISS": 2.37}, {"member": "a dangling bond on Si, backed by three C, 0.8 Å into the 4H-SiC from interface 1, the Si face, (0001), of 4H-SiC under SiO₂ (at H183)", "HSE06": -0.37, "HISS": -0.55, "r²SCAN": 0.04}, {"member": "a dangling bond on Si, backed by three O, 4.6 Å into the amorphous SiO₂ from interface 1, the Si face, (0001), of 4H-SiC under SiO₂ (at H189)", "HSE06": -0.09, "HISS": -0.36, "r²SCAN": 0.42}], "agreement": {"margin": 0.05, "all methods": {"on_each_member's_sign": {"agree": 2, "disagree": 2, "too_close_to_tell": 1}, "on_each_pair's_order": {"agree": 9, "disagree": 0, "too_close_to_tell": 1}}, "HISS against HSE06": {"on_each_member's_sign": {"agree": 5, "disagree": 0}, "on_each_pair's_order": {"agree": 9, "disagree": 0, "too_close_to_tell": 1}, "mean_difference": -0.162, "mean_absolute_difference_as_percent_of_the_mean_size": 15.5, "mean_absolute_difference_in_changes_between_members_as_percent_of_their_mean_size": 10.9}, "r²SCAN against HSE06": {"on_each_member's_sign": {"agree": 0, "disagree": 2, "too_close_to_tell": 1}, "on_each_pair's_order": {"agree": 2, "disagree": 0, "too_close_to_tell": 1}, "mean_difference": 0.417, "mean_absolute_difference_as_percent_of_the_mean_size": 227.3, "mean_absolute_difference_in_changes_between_members_as_percent_of_their_mean_size": 64.3}}}, {"quantity": "the formation energy of charge 0, in eV, from the site with its H, with atoms exchanged with their elements", "methods_and_checks": ["Plane-wave PAW DFT, with waves that fade out about a cutoff of 510 eV and end at 561, the one k-point (¼, ¼, ¼) and 0.01 eV of Gaussian smearing. The meta-GGA r²SCAN and the screened hybrid HSE06 each relaxed all the atoms, at a fixed lattice. Each cell is a periodic stack of 200 to 350 atoms or so, and a charge's images are corrected for in a model of layered dielectrics. Each charge has the lowest form that a search found near that site with the charge kept at the defect. Where a level lies outside the stack's gap, one of its charges is only metastable, and may lie several eV over a form that gives its carrier to the bands. A layer's band edges are calculated apart, in the same functional on a k-mesh, and lined up by the potential at its inner atoms. They are the bulk material's, and lack a thin layer's confinement, though a monolayer's are those of the lone sheet. A crystal's have r²SCAN's shift from spin–orbit coupling, which nothing else has, and a glass's lie in the tails of its bands. Against 10 measured levels of dangling bonds at Si and SiC under SiO₂, HSE06 was 0.58 eV off on average (28% of the gap). That failed our check, as it did no better between like cases than predicting no change. On Si its +1/0 levels were on average 0.31 eV too low (28%), and its 0/−1 levels 0.13 eV too high (12%). On SiC those of a C adatom over a second-layer C, which may not be the measured centre, were 2.01 eV too high (62%). On the hollow site, which was tried afterwards, its +1/0 level was 0.43 eV too low (13%), and its 0/−1 level 0.92 eV too high (28%). Against 46 measured levels of main-group defects in bulk crystals, placed in the middle of such stacks' channels, HSE06 gave a value for 43, and was 0.13 eV off on average (7% of the gap). That missed our marks, but beat predicting no change between like cases. Against 24 measured levels of transition metals placed likewise, HSE06 was 0.18 eV off on average (13% of the gap). That passed our check. Against 9 measured levels in insulators, which are less surely assigned, HSE06 gave a value for 7, and was 0.54 eV off on average (8% of the insulator's calculated gap), mostly too low. That missed our marks, but beat predicting no change between like cases. Against 36 measured valence offsets at insulators, HSE06 was 0.73 eV off on average (36% of their size), mostly too low. That missed our marks, but beat predicting no change between like cases. HSE06's isotropic hyperfine couplings were a median of 22% from 9 measured ones. That missed our marks, but beat predicting no change between like cases."], "members": [{"member": "a dangling bond on C, backed by three Si (a C adatom over a second-layer C), 0.4 Å into the amorphous SiO₂ from interface 1, the Si face, (0001), of 4H-SiC under SiO₂ (at H182)", "HSE06": 2.39, "HISS": 2.43, "r²SCAN": 2.25}, {"member": "a dangling bond on C, backed by three Si, 0.9 Å into the 4H-SiC from interface 2, the C face, (000-1), of 4H-SiC under SiO₂ (at H184)", "HSE06": 2.16, "HISS": 2.18, "r²SCAN": 2.04}, {"member": "a dangling bond on C, backed by three Si, 1.0 Å into the 4H-SiC from interface 2, the C face, (000-1), of 4H-SiC under SiO₂ (at H185)", "HSE06": 2.19, "HISS": 2.21, "r²SCAN": 2.08}, {"member": "a dangling bond on O, backed by one Si, 3.3 Å into the amorphous SiO₂ from interface 1, the Si face, (0001), of 4H-SiC under SiO₂ (at H191)", "HSE06": 3.27, "HISS": 3.32, "r²SCAN": 3.19}, {"member": "a dangling bond on Si, backed by three C, 0.8 Å into the 4H-SiC from interface 1, the Si face, (0001), of 4H-SiC under SiO₂ (at H183)", "HSE06": 1.35, "HISS": 1.45, "r²SCAN": 1.31}, {"member": "a dangling bond on Si, backed by three O, 4.6 Å into the amorphous SiO₂ from interface 1, the Si face, (0001), of 4H-SiC under SiO₂ (at H189)", "HSE06": 1.98, "HISS": 2.05, "r²SCAN": 1.92}], "agreement": {"margin": 0.05, "all methods": {"on_each_member's_sign": {"agree": 6, "disagree": 0}, "on_each_pair's_order": {"agree": 14, "disagree": 0, "too_close_to_tell": 1}}, "HISS against HSE06": {"on_each_member's_sign": {"agree": 6, "disagree": 0}, "on_each_pair's_order": {"agree": 14, "disagree": 0, "too_close_to_tell": 1}, "mean_difference": 0.05, "mean_absolute_difference_as_percent_of_the_mean_size": 2.2, "mean_absolute_difference_in_changes_between_members_as_percent_of_their_mean_size": 5.2}, "r²SCAN against HSE06": {"on_each_member's_sign": {"agree": 6, "disagree": 0}, "on_each_pair's_order": {"agree": 14, "disagree": 0, "too_close_to_tell": 1}, "mean_difference": -0.0917, "mean_absolute_difference_as_percent_of_the_mean_size": 4.1, "mean_absolute_difference_in_changes_between_members_as_percent_of_their_mean_size": 6.5}}}, {"quantity": "the formation energy of charge −1, in eV, from the site with its H, with atoms exchanged with their elements and the Fermi level at the valence edge of 4H-SiC", "methods_and_checks": ["Plane-wave PAW DFT, with waves that fade out about a cutoff of 510 eV and end at 561, the one k-point (¼, ¼, ¼) and 0.01 eV of Gaussian smearing. The meta-GGA r²SCAN and the screened hybrid HSE06 each relaxed all the atoms, at a fixed lattice. Each cell is a periodic stack of 200 to 350 atoms or so, and a charge's images are corrected for in a model of layered dielectrics. Each charge has the lowest form that a search found near that site with the charge kept at the defect. Where a level lies outside the stack's gap, one of its charges is only metastable, and may lie several eV over a form that gives its carrier to the bands. A layer's band edges are calculated apart, in the same functional on a k-mesh, and lined up by the potential at its inner atoms. They are the bulk material's, and lack a thin layer's confinement, though a monolayer's are those of the lone sheet. A crystal's have r²SCAN's shift from spin–orbit coupling, which nothing else has, and a glass's lie in the tails of its bands. Against 10 measured levels of dangling bonds at Si and SiC under SiO₂, HSE06 was 0.58 eV off on average (28% of the gap). That failed our check, as it did no better between like cases than predicting no change. On Si its +1/0 levels were on average 0.31 eV too low (28%), and its 0/−1 levels 0.13 eV too high (12%). On SiC those of a C adatom over a second-layer C, which may not be the measured centre, were 2.01 eV too high (62%). On the hollow site, which was tried afterwards, its +1/0 level was 0.43 eV too low (13%), and its 0/−1 level 0.92 eV too high (28%). Against 46 measured levels of main-group defects in bulk crystals, placed in the middle of such stacks' channels, HSE06 gave a value for 43, and was 0.13 eV off on average (7% of the gap). That missed our marks, but beat predicting no change between like cases. Against 24 measured levels of transition metals placed likewise, HSE06 was 0.18 eV off on average (13% of the gap). That passed our check. Against 9 measured levels in insulators, which are less surely assigned, HSE06 gave a value for 7, and was 0.54 eV off on average (8% of the insulator's calculated gap), mostly too low. That missed our marks, but beat predicting no change between like cases. Against 36 measured valence offsets at insulators, HSE06 was 0.73 eV off on average (36% of their size), mostly too low. That missed our marks, but beat predicting no change between like cases. HSE06's isotropic hyperfine couplings were a median of 22% from 9 measured ones. That missed our marks, but beat predicting no change between like cases."], "members": [{"member": "a dangling bond on C, backed by three Si (a C adatom over a second-layer C), 0.4 Å into the amorphous SiO₂ from interface 1, the Si face, (0001), of 4H-SiC under SiO₂ (at H182)", "HSE06": 5.65, "HISS": 6.22, "r²SCAN": 5.09}, {"member": "a dangling bond on C, backed by three Si, 0.9 Å into the 4H-SiC from interface 2, the C face, (000-1), of 4H-SiC under SiO₂ (at H184)", "HSE06": 4.03, "HISS": 4.49, "r²SCAN": 3.52}, {"member": "a dangling bond on C, backed by three Si, 1.0 Å into the 4H-SiC from interface 2, the C face, (000-1), of 4H-SiC under SiO₂ (at H185)", "HSE06": 3.95, "HISS": 4.4, "r²SCAN": 3.45}, {"member": "a dangling bond on O, backed by one Si, 3.3 Å into the amorphous SiO₂ from interface 1, the Si face, (0001), of 4H-SiC under SiO₂ (at H191)", "HSE06": 4.36, "HISS": 4.85, "r²SCAN": 3.78}, {"member": "a dangling bond on Si, backed by three C, 0.8 Å into the 4H-SiC from interface 1, the Si face, (0001), of 4H-SiC under SiO₂ (at H183)", "HSE06": 4.4, "HISS": 4.99, "r²SCAN": 3.98}, {"member": "a dangling bond on Si, backed by three O, 4.6 Å into the amorphous SiO₂ from interface 1, the Si face, (0001), of 4H-SiC under SiO₂ (at H189)", "HSE06": 5.08, "HISS": 5.68, "r²SCAN": 4.64}], "agreement": {"margin": 0.05, "all methods": {"on_each_member's_sign": {"agree": 6, "disagree": 0}, "on_each_pair's_order": {"agree": 14, "disagree": 0, "too_close_to_tell": 1}}, "HISS against HSE06": {"on_each_member's_sign": {"agree": 6, "disagree": 0}, "on_each_pair's_order": {"agree": 14, "disagree": 0, "too_close_to_tell": 1}, "mean_difference": 0.527, "mean_absolute_difference_as_percent_of_the_mean_size": 11.5, "mean_absolute_difference_in_changes_between_members_as_percent_of_their_mean_size": 10.4}, "r²SCAN against HSE06": {"on_each_member's_sign": {"agree": 6, "disagree": 0}, "on_each_pair's_order": {"agree": 14, "disagree": 0, "too_close_to_tell": 1}, "mean_difference": -0.502, "mean_absolute_difference_as_percent_of_the_mean_size": 11.0, "mean_absolute_difference_in_changes_between_members_as_percent_of_their_mean_size": 10.0}}}]}